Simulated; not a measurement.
{"formula": "TiCoRuZn", "space_group": "F-43m", "property": "magnetic ground state among collinear orders", "method": {"name": "r²SCAN", "program": "dft", "known_error": "On metals of V to Ni other than oxides and halides in our tests, it told rightly whether a magnet has a net moment or is an antiferromagnet in 82 of 96, made strong magnets' net moments 14% too large on average, and gave moments to 13 of 22 that have no magnetic order. Its competing phases and elements may have used any of our builds. Put on one zero, their energies agreed within 0.13 meV per atom in nine of ten, but about one magnetic run in fifty ended in another state."}, "notes": ["The moments are spins alone, and a site's is that within a sphere whose radius is about 0.4 of its atom's shortest bond.", "r²SCAN puts the magnetic metals Cr, Fe and Co too low in energy beside many of their compounds, so one that has been made can seem unstable, most of all where that element is among its competing phases.", "Plain r²SCAN's moments in the antiferromagnetic metals that we tested were about right where the measured ones are large, but 1 to 2 μB too high where those are about 2 μB or less. Plain r²SCAN also gives moments, small or large, to many metals that have no magnetic order."], "caution": "Some of these results are doubtful; see the notes after them.", "structure": {"cell": {"a": 5.946}, "sites": [["Ti", "4a", 0, 0, 0], ["Co", "4c", 0.25, 0.25, 0.25], ["Ru", "4d", 0.75, 0.75, 0.75], ["Zn", "4b", 0.5, 0.5, 0.5]], "relaxed_in": "r²SCAN", "starting_structure": "a calculated one from the Open Quantum Materials Database"}, "values": {"magnetic_order": "antiferromagnetic", "kind_of_order_is_decided_in_this_method": true, "net_moment_μB_per_formula_unit": 0.0, "site_moments_μB": {"Ti": [0.08, -0.08], "Co": [1.08, -1.08]}, "list_of_orders": [{"order": "the ground state's order (spins opposed in half of the Co–Co pairs at 4.20 Å)", "energy_meV_per_magnetic_atom": -24}, {"order": "parallel spins (0.3 μB on Ti)", "energy_meV_per_magnetic_atom": 0}, {"order": "no moments", "energy_meV_per_magnetic_atom": 13.0}]}, "ground_state": {"method": "r²SCAN", "program": "dft", "energy_above_hull_meV_per_atom": 138}, "notes_on_the_results": {"notes": ["By their coarse meshes of k-points, the list's energies can be several meV off.", "Spins are opposed in half of the Co–Co pairs at 4.20 Å and in all at 5.95 Å. The spins form alternating (111) layers, 3.4 Å apart.", "This is the lowest state found from eight collinear starts. The list's distances and energies, per Co, are from rougher runs with fewer k-points, on the structure relaxed from parallel spins. With the two compared states relaxed and with the full k-points, this state lies 33 meV per Co below parallel spins.", "In its magnetic order, a distortion strains the crystal by up to 0.3%, which is averaged out in the structure that is given."]}}